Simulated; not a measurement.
{"formula": "BaMg11Au", "space_group": "C2/m", "property": "relaxed structure and formation energy", "method": {"name": "r²SCAN", "program": "dft", "known_error": "On alloys and other crystals with few anions or none in our tests, it missed measured formation enthalpies by 0.05 eV per atom and volumes by 1.5% on average. Its competing phases and elements may have used any of our builds. Put on one zero, their energies agreed within 0.13 meV per atom in nine of ten, but about one magnetic run in fifty ended in another state."}, "notes": ["A learned potential took the relaxation's first steps, and DFT finished it. No distortion of lower symmetry was looked for, except any that an order of spins or orbitals brings, so the crystal may be unstable against one.", "The values with spin–orbit coupling rest on a further run, with no atom moved. All the others leave it out.", "The hull is built from a list of measured and predicted phases of these elements, in the same method. Most of those were relaxed by a learned potential and then loosely by DFT, which in a few left the potential's cell as it was.", "In our tests the cohesive energies of 22 transition metals missed by 0.4 eV per atom on average, and a compound carries its elements' errors in proportion.", "The states at the Fermi level are averaged over about 0.1 eV.", "A label such as Mg1 counts that element's sites, in the structure's order.", "The formation energy is relative to bcc Ba, hcp Mg and fcc Au.", "Our list of phases has no other structure of this formula, so none was compared."], "values": {"formation_energy_eV_per_atom": -0.151, "energy_above_hull_meV_per_atom": 31, "cohesive_energy_eV_per_atom": 2.02, "band_gap_eV": 0.0, "states_at_fermi_level_per_eV_per_atom": 0.45, "unenhanced_sommerfeld_coefficient_mJ_per_K2_per_mol_of_atoms": 1.06, "density_g_per_cm3": 3.18, "volume_Å3_per_atom": 24.15, "magnetic_order": "none", "formation_energy_with_spin_orbit_eV_per_atom": -0.154, "band_gap_with_spin_orbit_eV": 0.0, "states_at_fermi_level_with_spin_orbit_per_eV_per_atom": 0.45, "dimensions_of_bonding": 3, "is_polar": false, "nearest_neighbours_Å": {"Mg–Au": 2.84, "Mg–Mg": 2.88, "Ba–Mg": 3.68}, "neighbours": {"Ba": "18 Mg at 3.68 to 3.96 Å and 2 Au at 4.01 Å", "Mg1": "2 Au at 2.88 Å, 8 Mg (4 at 3.00 and 4 at 3.10 Å) and 2 Ba at 3.92 Å [icosahedron]", "Mg2": "10 Mg at 2.88 to 3.26 Å and 2 Ba at 3.96 Å [icosahedron]", "Mg3": "1 Au at 2.84 Å, 9 Mg at 3.00 to 3.43 Å and 2 Ba at 3.68 and 3.74 Å [distorted icosahedron]", "Mg4": "12 Mg at 3.03 to 3.64 Å, 1 Au at 3.15 Å and 1 Ba at 3.71 Å", "Au": "10 Mg (4 at 2.84, 2 at 2.88 and 4 at 3.15 Å) and 2 Ba at 4.01 Å [icosahedron]"}, "lowest_mixture_of_other_formulas": [{"formula": "Ba2Mg17", "space_group": "R-3m", "share_of_atoms": 0.664, "formation_energy_eV_per_atom": -0.068, "structure_is_from": "the Materials Project"}, {"formula": "Mg3Au", "space_group": "P6_3cm", "share_of_atoms": 0.252, "formation_energy_eV_per_atom": -0.434, "structure_is_from": "the Materials Project"}, {"formula": "BaMg9Au2", "space_group": "I4_1/amd", "share_of_atoms": 0.084, "formation_energy_eV_per_atom": -0.321, "structure_is_from": "Alexandria"}], "energy_above_that_mixture_meV_per_atom": 31}, "structure": {"cell": {"a": 5.762, "b": 14.752, "c": 7.838, "beta": 109.54}, "sites": [["Ba", "2a", 0, 0, 0], ["Mg", "2c", 0, 0, 0.5], ["Mg", "4e", 0.25, 0.25, 0], ["Mg", "8j", 0.0999, 0.3923, 0.2321], ["Mg", "8j", 0.1765, 0.1748, 0.361], ["Au", "2d", 0, 0.5, 0.5]], "relaxed_in": "r²SCAN", "before_relaxation": {"source": "a calculated one from the Alexandria database", "space_group": "C2/m", "cell": {"a": 5.718, "b": 14.88, "c": 7.898, "beta": 109.23}, "sites": [["Ba", "2a", 0, 0, 0], ["Mg", "2c", 0, 0, 0.5], ["Mg", "4e", 0.25, 0.25, 0], ["Mg", "8j", 0.1, 0.3926, 0.2297], ["Mg", "8j", 0.1758, 0.1755, 0.3609], ["Au", "2d", 0, 0.5, 0.5]]}}, "notes_on_the_results": {"notes": ["The relaxed crystal is itself among the listed phases, one from Alexandria.", "No moments survive from a start with parallel spins."]}, "run_times": {"relaxation_and_ground_state": ["The learned potential PET-MAD, first guess at the structure, which DFT may not use (13 atoms): 14 s on 4 vCPUs (AMD EPYC).", "r²SCAN single point, 2 runs (13 atoms): 18 s (108 k-points, light settings) and 22 s (36 k-points, spin-polarised) on 4 vCPUs (AMD EPYC).", "r²SCAN single point, 2 runs (13 atoms): 10 s (108 k-points, spin-polarised, light settings) and 17 s (324 k-points) on 16 vCPUs (AMD EPYC).", "r²SCAN relaxation, 2 runs (13 atoms, 4 steps): 16 s (160 k-points) and 23 s (324 k-points) on 16 vCPUs (AMD EPYC).", "r²SCAN single point with band energies (13 atoms, 160 k-points, bands at 243 k-points): 22 s on 16 vCPUs (AMD EPYC).", "r²SCAN single point with density of states (13 atoms, 60 k-points, 480-point k-mesh for the density of states): 18 s on 16 vCPUs (AMD EPYC).", "r²SCAN+SOC single point with density of states (13 atoms, 60 k-points, 480-point k-mesh for the density of states): 40 s on 16 vCPUs (AMD EPYC).", "Together these used 43 vCPU-minutes."]}}